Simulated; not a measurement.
{"material": "amorphous SiO₂/largely crystalline HfO₂ with an oxide layer of 50% Ac and 50% Ce, at 3.6×10¹⁴ cations/cm²", "family": "thinner and thicker dipole layers between amorphous silica and largely crystalline hafnia", "design": {"dopant": "Ce", "codopant": "Ac", "share": 50, "cations": 4}, "added_cations_1e14_per_cm2": {"Ac": 1.81, "Ce": 1.81}, "method": "Learned potentials made this structure. NEP89 quenched the two films, and PET-MAD relaxed them, and then, with every mass set to 25 u, melted the middle of the stack at 5000 K, held it at 3200 K for 4.5 ps, cooled it to 1400 K in 9 ps and then to 100 K, and relaxed it. r²SCAN at 500 eV (PAW, Γ point, dipole correction) then relaxed it for up to 12 steps, towards 0.12 eV/Å. Atoms tagged 0 stayed where the potentials put them, and those tagged 2 moved as one body. The undoped stacks' and crystalline oxides' values were calculated beforehand in the DFT code, with the same PAW files. A threshold shift is the vacuum step of a blank, which is the same stack with a layer of HfO₂, less this stack's. The blank's layer has as many cations as this one. What HSE06 adds to the blank is taken from a blank with eight. No cell was tested for whether bonds still join the silica to the hafnia.", "check_against_measurements": "At this dose the method failed its check. With La, Al and Y, mean shifts from the blank were 0.165 V off, where predicting no shift gives 0.166, though the three came out in the measured order. From the stack with no layer, which wasn't the check's zero, they were 0.05 V off. The measured values were interpolated or scaled from other doses, and the other elements and quantities are unchecked at this one. No measured shift was compared for Ac. No measured shift was compared for Ce.", "limits": "There is no silicon channel, gate metal or fixed charge, and the layer was put at the interface by hand. The potentials have no explicit long-range electrostatics. PET-MAD's energies favour large dipoles more than r²SCAN's do, so it probably exaggerates differences between layers. The slab's free faces can set its gap. The melt's height is fixed by an assumed volume for each oxide, which the added thickness mostly repeats.", "note": "This is one small glass. Its step scatters from glass to glass by 0.6 to 1.2 V, depending on the layer, so only the mean of many is a prediction. A state's shares are as the DFT code divides it among the atoms, and another division would give other shares.", "zero_of_the_shifts": "The blank only adds HfO₂ to HfO₂, which should shift nothing, yet its vacuum step lies 0.21 ± 0.05 V from that of the stack with no layer, for an unknown cause. So the zero of these shifts is unsure by about that much, and those from the blank were mostly more negative than the measured ones.", "threshold_shift_of_all_cells_V": {"mean": -0.385, "standard_error": 0.079, "cells": 124, "mean_from_the_stack_with_no_layer": -0.179}, "left_out_of_the_mean_because": "the gap was under 0.2 eV", "r2SCAN": {"vacuum_step_hafnia_less_silica_eV": 0.478, "slab_gap_eV": 0.192, "highest_filled_state_shares": {"O": 0.96, "Si": 0.0, "Hf": 0.04, "Ac": 0.0, "Ce": 0.0}, "lowest_empty_state_shares": {"O": 0.03, "Si": 0.0, "Hf": 0.0, "Ac": 0.0, "Ce": 0.97}, "threshold_shift_V": -2.316, "largest_force_left_eV_per_angstrom": 0.189, "dopants": {"Ac": {"effective_coordination_number": 5.08, "oxygen_bond_angstrom": 2.534, "share_of_its_oxygens_on_Si": 0.25, "share_of_its_oxygens_on_Hf": 0.83}, "Ce": {"effective_coordination_number": 4.07, "oxygen_bond_angstrom": 2.197, "share_of_its_oxygens_on_Si": 0.89, "share_of_its_oxygens_on_Hf": 0.33}}, "Si_O_Si_bridges": 40, "oxygens_on_one_Si": 16, "O_O_bonds": 0}, "structure_from_the_learned_potentials": {"cell_angstrom": [10.5, 10.5, 28.0], "elements": "O Si Si O O Si Si O O Si O O O O O O Si Si O O O O O Si O O O O O Si O O Si Si Si O O O O O Si O Si O O Si O Si O O O O O O Si Si Si O Si O Si O O O O O Si Si Si O O O O O O O Hf O O Hf Hf O Hf O Hf O O Hf O O O Hf O O Hf O Hf O O Hf O O O O Hf O O O Hf Hf O O O Hf O Hf O Hf O O O Hf O Hf O Hf O O O Hf O O Hf O O Hf O Hf O O O Hf O O Ac O O O O O O O Ac Ce Ce", "tags": "01110110100100100000110011110000010110001101001101000110001101001101100012212112121121211212222111121122221221122221211121122112121112212211212211111111111", "positions_angstrom": [[3.617, 1.126, 7.352], [1.698, 5.048, 11.81], [7.145, 0.772, 11.631], [8.108, 1.099, 10.276], [2.63, 7.328, 5.525], [7.148, 4.682, 10.743], [1.728, 0.002, 10.142], [6.095, 4.151, 5.762], [10.004, 3.91, 17.377], [1.507, 3.139, 6.148], [9.418, 0.23, 5.979], [2.04, 8.849, 9.805], [2.141, 4.634, 5.909], [0.182, 6.115, 5.971], [6.217, 3.415, 10.214], [10.441, 2.784, 5.816], [6.279, 2.517, 5.953], [1.749, 6.162, 6.301], [7.219, 9.412, 6.831], [8.988, 1.961, 7.902], [1.126, 2.626, 15.738], [7.278, 4.939, 12.321], [2.459, 2.173, 5.251], [8.832, 9.543, 6.932], [8.686, 4.616, 10.188], [4.762, 7.881, 11.199], [9.14, 7.022, 11.111], [2.965, 6.124, 12.163], [9.32, 8.074, 6.536], [2.61, 7.685, 8.621], [4.846, 8.746, 6.292], [6.202, 2.205, 7.552], [6.778, 5.261, 6.753], [3.934, 7.375, 12.566], [9.443, 6.507, 6.907], [7.862, 1.438, 12.932], [0.589, 9.27, 13.914], [1.699, 2.822, 7.743], [9.465, 6.393, 8.539], [7.808, 2.2, 5.501], [2.636, 3.245, 15.751], [6.353, 6.145, 10.295], [3.26, 8.761, 6.069], [7.197, 9.624, 11.724], [5.09, 1.649, 5.236], [9.194, 1.832, 6.277], [2.798, 1.244, 9.687], [1.969, 9.786, 13.241], [9.324, 9.931, 8.43], [0.795, 5.563, 10.47], [3.969, 6.852, 8.935], [2.619, 8.9, 7.546], [6.53, 4.688, 8.253], [2.959, 8.53, 13.068], [10.232, 2.496, 16.557], [3.077, 2.262, 8.379], [6.088, 8.315, 7.198], [6.265, 6.781, 6.708], [9.73, 5.901, 10.081], [0.296, 0.741, 9.813], [3.602, 1.123, 5.721], [2.035, 2.749, 19.1], [8.343, 5.433, 6.408], [1.749, 6.509, 7.909], [5.246, 7.317, 13.577], [5.562, 1.263, 11.696], [5.746, 3.326, 8.63], [9.279, 0.878, 9.163], [5.268, 7.259, 9.796], [5.972, 8.356, 8.831], [3.092, 10.142, 5.218], [4.138, 3.494, 8.479], [2.154, 0.234, 16.882], [0.302, 7.959, 20.758], [0.35, 9.71, 22.713], [7.636, 2.666, 19.107], [1.716, 9.708, 21.238], [0.583, 4.854, 12.948], [9.124, 2.374, 15.349], [6.965, 2.702, 21.256], [8.28, 7.999, 18.44], [5.554, 0.956, 20.768], [7.517, 1.041, 14.884], [4.719, 0.213, 17.712], [9.557, 4.453, 22.348], [4.577, 5.876, 18.307], [8.409, 9.706, 22.778], [8.37, 4.641, 18.604], [1.858, 5.868, 19.067], [8.076, 4.452, 20.97], [7.145, 4.287, 17.144], [6.965, 6.203, 21.256], [3.152, 9.706, 22.772], [8.411, 6.206, 22.778], [1.716, 2.708, 21.235], [6.861, 7.953, 16.983], [6.204, 8.412, 15.18], [4.328, 8.613, 16.002], [7.415, 1.008, 17.071], [6.968, 9.704, 21.252], [9.642, 9.58, 19.027], [2.533, 3.673, 11.464], [5.595, 2.702, 22.729], [5.55, 4.451, 20.77], [1.715, 6.208, 21.238], [2.831, 7.959, 20.954], [7.309, 6.285, 19.182], [8.08, 7.954, 20.965], [9.555, 7.955, 22.348], [0.748, 9.579, 17.736], [8.032, 9.47, 14.697], [5.551, 7.947, 20.769], [8.41, 2.702, 22.782], [9.557, 0.955, 22.347], [5.596, 6.2, 22.729], [3.384, 4.477, 18.791], [0.3, 4.457, 20.757], [3.156, 1.179, 18.575], [2.19, 9.849, 19.178], [3.195, 3.364, 14.232], [0.352, 2.708, 22.714], [3.954, 0.093, 15.813], [4.63, 2.805, 18.694], [4.298, 4.456, 22.35], [5.594, 9.704, 22.719], [0.842, 5.999, 17.282], [9.6, 6.339, 18.236], [2.834, 0.956, 20.952], [6.16, 2.433, 15.286], [4.298, 7.955, 22.35], [9.571, 8.7, 16.761], [5.728, 10.358, 14.796], [8.453, 0.728, 18.767], [2.829, 4.46, 20.954], [0.351, 6.206, 22.715], [9.672, 8.178, 14.896], [0.304, 0.962, 20.756], [4.3, 0.955, 22.349], [2.826, 0.423, 14.051], [10.13, 1.183, 17.539], [8.082, 0.954, 20.962], [6.107, 2.597, 17.279], [3.153, 2.707, 22.765], [3.153, 6.209, 22.77], [9.078, 4.615, 14.062], [7.148, 9.66, 19.14], [1.864, 0.067, 11.78], [8.081, 7.025, 14.149], [10.372, 6.318, 15.42], [3.668, 2.206, 16.487], [1.592, 7.841, 17.234], [2.484, 4.569, 16.759], [4.352, 8.112, 18.445], [3.688, 2.182, 12.474], [7.354, 7.59, 12.149]]}, "structure_after_r2SCAN": {"cell_angstrom": [10.5, 10.5, 28.0], "elements": "O Si Si O O Si Si O O Si O O O O O O Si Si O O O O O Si O O O O O Si O O Si Si Si O O O O O Si O Si O O Si O Si O O O O O O Si Si Si O Si O Si O O O O O Si Si Si O O O O O O O Hf O O Hf Hf O Hf O Hf O O Hf O O O Hf O O Hf O Hf O O Hf O O O O Hf O O O Hf Hf O O O Hf O Hf O Hf O O O Hf O Hf O Hf O O O Hf O O Hf O O Hf O Hf O O O Hf O O Ac O O O O O O O Ac Ce Ce", "tags": "01110110100100100000110011110000010110001101001101000110001101001101100012212112121121211212222111121122221221122221211121122112121112212211212211111111111", "positions_angstrom": [[3.617, 1.126, 7.352], [1.756, 4.997, 11.677], [7.138, 0.703, 11.513], [8.103, 1.113, 10.206], [2.63, 7.328, 5.525], [7.162, 4.676, 10.714], [1.737, -0.017, 10.122], [6.095, 4.151, 5.762], [10.069, 3.785, 16.994], [1.507, 3.139, 6.148], [9.418, 0.23, 5.979], [2.029, 8.832, 9.794], [2.141, 4.634, 5.909], [0.182, 6.115, 5.971], [6.212, 3.413, 10.208], [10.441, 2.784, 5.816], [6.279, 2.517, 5.953], [1.749, 6.162, 6.301], [7.219, 9.412, 6.831], [8.988, 1.961, 7.902], [1.212, 2.579, 15.333], [7.285, 4.92, 12.28], [2.459, 2.173, 5.251], [8.832, 9.543, 6.932], [8.696, 4.594, 10.144], [4.79, 7.885, 11.181], [9.207, 6.986, 11.102], [2.988, 6.095, 12.046], [9.32, 8.074, 6.536], [2.61, 7.685, 8.621], [4.846, 8.746, 6.292], [6.202, 2.205, 7.552], [6.778, 5.261, 6.753], [3.981, 7.3, 12.523], [9.443, 6.507, 6.907], [7.802, 1.412, 12.802], [0.768, 9.345, 13.914], [1.699, 2.822, 7.743], [9.465, 6.393, 8.539], [7.808, 2.2, 5.501], [2.7, 3.216, 15.491], [6.378, 6.144, 10.256], [3.26, 8.761, 6.069], [7.253, 9.564, 11.55], [5.09, 1.649, 5.236], [9.194, 1.832, 6.277], [2.807, 1.226, 9.67], [2.141, 9.794, 13.209], [9.324, 9.931, 8.43], [0.832, 5.534, 10.366], [3.969, 6.852, 8.935], [2.619, 8.9, 7.546], [6.53, 4.688, 8.253], [3.046, 8.481, 13.047], [10.362, 2.367, 16.219], [3.077, 2.262, 8.379], [6.088, 8.315, 7.198], [6.265, 6.781, 6.708], [9.756, 5.866, 10.059], [0.309, 0.729, 9.808], [3.602, 1.123, 5.721], [2.185, 2.665, 18.804], [8.343, 5.433, 6.408], [1.749, 6.509, 7.909], [5.292, 7.111, 13.493], [5.546, 1.158, 11.482], [5.746, 3.326, 8.63], [9.296, 0.879, 9.148], [5.278, 7.256, 9.788], [5.972, 8.356, 8.831], [3.092, 10.142, 5.218], [4.138, 3.494, 8.479], [2.523, 0.139, 16.596], [0.528, 7.876, 20.473], [0.576, 9.628, 22.428], [7.804, 2.556, 18.828], [1.942, 9.626, 20.953], [0.676, 4.708, 12.803], [9.223, 2.172, 15.048], [7.191, 2.619, 20.971], [8.523, 7.9, 18.234], [5.78, 0.874, 20.483], [7.638, 0.788, 14.721], [5.064, 0.395, 17.488], [9.783, 4.37, 22.063], [4.736, 5.714, 17.881], [8.635, 9.624, 22.493], [8.476, 4.528, 18.258], [2.106, 5.865, 18.78], [8.302, 4.369, 20.684], [7.257, 4.072, 16.804], [7.191, 6.12, 20.971], [3.378, 9.624, 22.487], [8.637, 6.123, 22.493], [1.942, 2.625, 20.95], [7.118, 7.855, 16.786], [6.31, 8.231, 15.052], [4.582, 8.697, 15.896], [7.732, 0.852, 16.84], [7.194, 9.621, 20.967], [9.961, 9.491, 18.74], [2.624, 3.659, 11.246], [5.821, 2.619, 22.444], [5.776, 4.369, 20.485], [1.941, 6.126, 20.953], [3.057, 7.876, 20.669], [7.491, 6.184, 18.888], [8.306, 7.871, 20.68], [9.781, 7.872, 22.063], [1.033, 9.538, 17.386], [8.219, 9.337, 14.445], [5.777, 7.865, 20.484], [8.636, 2.619, 22.496], [9.783, 0.873, 22.062], [5.822, 6.118, 22.444], [3.526, 4.378, 18.464], [0.526, 4.375, 20.471], [3.342, 1.125, 18.33], [2.388, 9.768, 18.887], [3.356, 3.307, 13.986], [0.578, 2.625, 22.428], [4.392, 0.263, 15.57], [4.802, 2.744, 18.569], [4.524, 4.373, 22.065], [5.821, 9.622, 22.434], [1.024, 5.987, 17.014], [9.773, 6.198, 17.952], [3.06, 0.874, 20.667], [5.959, 1.836, 15.256], [4.524, 7.872, 22.065], [9.782, 8.591, 16.528], [5.915, 10.071, 14.326], [8.783, 0.608, 18.546], [3.056, 4.378, 20.669], [0.577, 6.123, 22.429], [9.848, 8.102, 14.694], [0.53, 0.879, 20.471], [4.526, 0.872, 22.064], [3.084, 0.459, 13.865], [10.414, 1.078, 17.217], [8.308, 0.872, 20.676], [6.27, 2.34, 17.23], [3.379, 2.625, 22.48], [3.379, 6.126, 22.484], [9.162, 4.511, 14.018], [7.449, 9.603, 18.876], [1.942, 0.05, 11.74], [8.163, 6.929, 13.993], [10.537, 6.261, 15.164], [3.694, 2.278, 16.347], [1.832, 7.781, 16.895], [2.513, 4.558, 16.434], [4.441, 7.944, 18.23], [3.704, 2.111, 12.244], [7.4, 7.547, 12.1]]}, "run_times": ["melt and quench of 2 cells with the learned potential PET-MAD, 64 runs (155 atoms): 1,849 to 4,348 s each on 4 vCPUs (AMD EPYC, Intel Xeon).", "r²SCAN relaxation, 128 runs (155 atoms): 403 to 8,822 s each on 16 vCPUs (AMD EPYC, Intel Xeon).", "HSE06 single point, 4 runs (155 atoms): 722 to 1,228 s each on 16 vCPUs (AMD EPYC, Intel Xeon)."]}